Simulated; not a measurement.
{"formula": "La2MgGeO6", "space_group": "R-3", "property": "Raman spectrum", "method": {"name": "harmonic modes at Γ, from force constants, Born charges and Raman tensors by perturbation theory in r²SCAN, with Placzek's formula for a powder's areas at 532 nm and 300 K, off resonance", "program": "The DFT code, with our own scripts for the modes, their symmetries and their areas", "known_error": "In our tests on 40 insulators, half of 110 measured Raman lines were met within 1.4%, and nine in ten within 7%; the line of largest area was the one that is measured strongest in 8 of 10 crystals (whose spectra we took from memory), and no efficiency was set against a measured one."}, "notes": ["Strongest means of largest area. Widths aren't calculated, and a narrow line may stand taller.", "Only a few kinds of bond are examined in naming a mode's motion, so it may also stretch others.", "The remaining notes are on the crystal's structure and ground state.", "The gap in r²SCAN is typically 20 to 30% too narrow, by our tests."], "values": {"lines_allowed_by_symmetry": 8, "strongest_line_cm-1": 258, "strongest_line_percent_of_area": 40, "strongest_line_efficiency_1e-9_per_cm_per_sr": 100, "total_efficiency_1e-9_per_cm_per_sr": 250, "lines": [{"frequency_cm-1": 43, "symmetry": "Eg", "area_percent_of_strongest": null, "kinetic_energy_and_motion": "O 86%"}, {"frequency_cm-1": 121, "symmetry": "Ag", "area_percent_of_strongest": 20, "kinetic_energy_and_motion": "La 99%"}, {"frequency_cm-1": 162, "symmetry": "Eg", "area_percent_of_strongest": 49, "kinetic_energy_and_motion": "La 86%"}, {"frequency_cm-1": 258, "symmetry": "Ag", "area_percent_of_strongest": 100, "kinetic_energy_and_motion": "O 100%"}, {"frequency_cm-1": 415, "symmetry": "Ag", "area_percent_of_strongest": 8, "kinetic_energy_and_motion": "O 99%"}, {"frequency_cm-1": 457, "symmetry": "Eg", "area_percent_of_strongest": 25, "kinetic_energy_and_motion": "O 100%"}, {"frequency_cm-1": 485, "symmetry": "Eg", "area_percent_of_strongest": 18, "kinetic_energy_and_motion": "O 100%; stretches Ge–O"}, {"frequency_cm-1": 725, "symmetry": "Ag", "area_percent_of_strongest": 27, "kinetic_energy_and_motion": "O 100%; stretches Ge–O"}], "optical_modes_by_where_symmetry_allows_them": {"Raman": "4Ag + 4Eg", "infrared": "5Au + 5Eu"}, "mean_electronic_permittivity": 4.38}, "structure": {"cell": {"a": 5.521, "c": 13.334}, "sites": [["La", "6c", 0, 0, 0.2506], ["Mg", "3a", 0, 0, 0], ["Ge", "3b", 0, 0, 0.5], ["O", "18f", 0.0148, 0.4494, 0.2477]], "relaxed_in": "r²SCAN", "starting_structure": "a measured one from the Crystallography Open Database"}, "ground_state": {"method": "r²SCAN", "program": "dft", "energy_above_hull_meV_per_atom": 0, "magnetic_order": "none"}, "notes_on_the_results": {"notes": ["Its lines under 50 cm⁻¹ aren't counted among the strongest, in the shares or in the efficiencies. They lie close to the laser's own line, and their areas go nearly as the inverse square of an unsure frequency. As calculated, and in percent of the strongest line above 50 cm⁻¹, the area is 1030 at 43 cm⁻¹.", "In the vibration at 258 cm⁻¹, with the largest move of an atom taken as 0.1 Å, the first-order changes of length include +0.02 Å for Mg–O (2.04 Å long) and −0.10 to +0.02 Å for La–O (2.44 to 2.78 Å long, and changing most at 2.44).", "A separate calculation of its harmonic spectrum, by frozen waves, found no imaginary mode at its own wavevectors.", "The remaining notes are on the crystal's structure and ground state.", "The crystal's relaxation began in space group R3 with 10 atoms in the primitive cell, and ended within 0.03 Å of the higher symmetry of space group R-3."]}, "run_times": {"this_property": ["r²SCAN DFPT Γ-point phonons, permittivity and Born charges with their ground state (10 atoms, 80 k-points, further k-points of its own for the field's response): 17 s on 16 vCPUs (AMD EPYC).", "r²SCAN DFPT Raman tensors and χ⁽²⁾ with their ground state (10 atoms, 3×3×3 k-mesh, 6×6×6 k-mesh for the density and further k-points of its own for the field's response): 27 s on 16 vCPUs (AMD EPYC).", "Together these used 12 vCPU-minutes."]}}